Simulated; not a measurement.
{"formula": "Cu3CdCl8", "space_group": "C2/m", "property": "magnetic ground state among collinear orders", "method": {"name": "r²SCAN+U+rVV10 (U = 3 eV on Cu)", "program": "dft", "known_error": "It can choose the wrong order, or give one to a crystal that really has none, and on three antiferromagnets of divalent Cu in our tests, r²SCAN with a U made the strongest coupling 1.3 to 1.9 times the measured one. Its competing phases and elements may have used any of our builds. Put on one zero, their energies agreed within 0.13 meV per atom in nine of ten, but about one magnetic run in fifty ended in another state."}, "notes": ["The moments are spins alone, and a site's is that within a sphere whose radius is about 0.4 of its atom's shortest bond.", "A label such as Cu1 counts that element's sites, in the structure's order.", "In our tests on five chlorides and bromides, the gap in r²SCAN with a U was up to 1.5 eV too narrow."], "caution": "Some of these results are doubtful; see the notes after them.", "values": {"magnetic_order": "antiferromagnetic", "kind_of_order_is_decided_in_this_method": true, "net_moment_μB_per_formula_unit": 0.0, "site_moments_μB": {"Cu1": [0.58, -0.58], "Cu2": [0.6, -0.6], "Cl1": [0.16, -0.16, 0.0], "Cl2": [0.16, -0.16, 0.0], "Cl3": [0.08, -0.08]}, "list_of_orders": [{"order": "the ground state's order (spins opposed in half of the Cu2–Cu2 pairs at 3.45 Å, 3/4 of the Cu1–Cu2 pairs at 3.74 Å and 1/4 at 6.03 Å)", "energy_meV_per_magnetic_atom": -4.3}, {"order": "spins opposed in none of the Cu2–Cu2 pairs at 3.45 Å, none of the Cu1–Cu2 pairs at 3.74 Å and all at 6.03 Å", "energy_meV_per_magnetic_atom": -3.0}, {"order": "spins opposed in none of the Cu2–Cu2 pairs at 3.45 Å, half of the Cu1–Cu2 pairs at 3.74 Å and half at 6.03 Å", "energy_meV_per_magnetic_atom": -2.8}, {"order": "parallel spins", "energy_meV_per_magnetic_atom": 0}, {"order": "spins opposed in all of the Cu2–Cu2 pairs at 3.45 Å, half of the Cu1–Cu2 pairs at 3.74 Å and half at 6.03 Å", "energy_meV_per_magnetic_atom": 7.3}]}, "structure": {"cell": {"a": 12.812, "b": 6.883, "c": 6.894, "beta": 120.1}, "sites": [["Cu", "2a", 0, 0, 0], ["Cu", "4f", 0.25, 0.25, 0.5], ["Cd", "2b", 0, 0.5, 0], ["Cl", "4i", 0.2612, 0, 0.2874], ["Cl", "4i", 0.2509, 0, 0.7311], ["Cl", "8j", -0.0013, 0.2265, 0.2429]], "relaxed_in": "r²SCAN+U+rVV10 (U = 3 eV on Cu)", "starting_structure": "a calculated one from the Alexandria database"}, "ground_state": {"method": "r²SCAN+U+rVV10", "program": "dft", "energy_above_hull_meV_per_atom": 31}, "notes_on_the_results": {"notes": ["By their coarse meshes of k-points, the list's energies can be several meV off.", "Spins are opposed in half of the Cu2–Cu2 pairs at 3.44 Å and in 3/4 of the Cu1–Cu2 pairs at 3.75 Å. The spins form (111) layers 1.9 Å apart, two up and two down.", "This is the lowest state found from 17 collinear starts. The list's distances and energies, per Cu, are from rougher runs with fewer k-points, on the structure relaxed from parallel spins. With the two compared states relaxed and with the full k-points, this state lies 4.6 meV per Cu below parallel spins. The list leaves out further states, from −2.7 up.", "In its magnetic order, a distortion shifts atoms by up to 0.01 Å, which is averaged out in the structure that is given.", "The electrons with a U may settle in several states, and this is the lowest that a search found in this cell."]}}